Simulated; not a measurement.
{"formula": "MgMnGe2O6", "space_group": "P2_1/c", "property": "electric field gradients and quadrupole couplings", "method": {"name": "r²SCAN+U (U = 1.7 eV on Mn)", "program": "dft", "known_error": "In our tests on 74 crystals, none a known magnet or with a U, 83 quadrupole couplings lay typically 10% from the measured ones, but small ones can be far off, and in four salts with nearly degenerate d orbitals Fe's Mössbauer splittings were mostly 1.6 to 3 times too large."}, "notes": ["The gradients are for atoms at rest. Vzz is the tensor's principal value of largest size. A coupling is the size of eQVzz/h, for the isotope's tabulated quadrupole moment Q (Stone, IAEA, INDC(NDS)-0833, 2021). A site's number counts its element's sites in the structure's order.", "The gradients are those of the magnetic state, whose order, uneven filling of the orbitals or slight distortion can give a site a gradient or an asymmetry that the structure's symmetry forbids. Where it makes a site's atoms differ, the largest is given. An NQR line leaves out the hyperfine field of that order, which would split it.", "The remaining notes are on the crystal's structure and ground state.", "In our tests on oxides of divalent Mn or Ni, the gap in r²SCAN with a U was mostly too narrow, by up to 1.8 eV.", "r²SCAN+U can choose the wrong magnetic order, or give one to a crystal that really has none."], "caution": "Some of these results are doubtful; see the notes after them.", "structure": {"cell": {"a": 9.848, "b": 9.178, "c": 5.415, "beta": 104.5}, "sites": [["Mg", "4e", 0.2419, 0.0114, 0.4484], ["Mn", "4e", 0.246, 0.6535, 0.4568], ["Ge", "4e", 0.0588, 0.1629, 0.8296], ["Ge", "4e", 0.4564, 0.1578, 0.2645], ["O", "4e", 0.1107, 0.1783, 0.1749], ["O", "4e", 0.124, 0.6571, 0.7473], ["O", "4e", 0.1417, 0.0205, 0.7255], ["O", "4e", 0.3618, 0.6562, 0.1683], ["O", "4e", 0.371, 0.5063, 0.7086], ["O", "4e", 0.3865, 0.2093, 0.5281]], "relaxed_in": "r²SCAN+U (U = 1.7 eV on Mn)", "starting_structure": "a calculated one from the Materials Project"}, "values": {"sites": {"Mg": {"Vzz_1e21_V_per_m2": -2.38, "asymmetry": 0.12, "isotope": "25Mg", "quadrupole_coupling_size_MHz": 11.4, "highest_NQR_line_MHz": 3.42}, "Mn": {"Vzz_1e21_V_per_m2": 1.59, "asymmetry": 0.73, "Vzz_axis": "at 61° to its shortest bond (to O)", "isotope": "55Mn", "quadrupole_coupling_size_MHz": 12.7, "highest_NQR_line_MHz": 3.52}, "Ge1": {"Vzz_1e21_V_per_m2": -10.6, "asymmetry": 0.25, "isotope": "73Ge", "quadrupole_coupling_size_MHz": 50.3, "highest_NQR_line_MHz": 8.35}, "Ge2": {"Vzz_1e21_V_per_m2": -8.82, "asymmetry": 0.74, "isotope": "73Ge", "quadrupole_coupling_size_MHz": 41.8, "highest_NQR_line_MHz": 6.65}, "O1": {"Vzz_1e21_V_per_m2": -11.1, "asymmetry": 0.98, "isotope": "17O", "quadrupole_coupling_size_MHz": 6.88, "highest_NQR_line_MHz": 1.83}, "O2": {"Vzz_1e21_V_per_m2": 9.14, "asymmetry": 0.13, "isotope": "17O", "quadrupole_coupling_size_MHz": 5.66, "highest_NQR_line_MHz": 1.69}, "O3": {"Vzz_1e21_V_per_m2": 10.2, "asymmetry": 0.42, "isotope": "17O", "quadrupole_coupling_size_MHz": 6.31, "highest_NQR_line_MHz": 1.83}, "O4": {"Vzz_1e21_V_per_m2": 9.6, "asymmetry": 0.17, "isotope": "17O", "quadrupole_coupling_size_MHz": 5.94, "highest_NQR_line_MHz": 1.77}, "O5": {"Vzz_1e21_V_per_m2": 10.4, "asymmetry": 0.25, "isotope": "17O", "quadrupole_coupling_size_MHz": 6.41, "highest_NQR_line_MHz": 1.9}, "O6": {"Vzz_1e21_V_per_m2": -10.0, "asymmetry": 0.93, "isotope": "17O", "quadrupole_coupling_size_MHz": 6.22, "highest_NQR_line_MHz": 1.66}}}, "ground_state": {"method": "r²SCAN+U", "program": "dft", "energy_above_hull_meV_per_atom": 21, "magnetic_order": "antiferromagnetic"}, "notes_on_the_results": {"notes": ["By Löwdin's projections, Mn's d orbitals hold 5.22 electrons, and dxy + dx²−y² − (dxz + dyz)/2 − dz² is +0.01, with z along the axis of Vzz. These counts move charge from anions to cations, so they compare only between sites with like neighbours, and to about 0.03 electron. A positive imbalance makes Vzz more positive, but uneven p orbitals, which aren't counted, often outweigh it.", "Where the asymmetry is near 1, Vzz's sign and axis say little.", "The remaining notes are on the crystal's structure and ground state.", "The crystal lies 21 meV per atom above another structure of this formula, one built by analogy with a form of CaMgGe₂O₆, in space group C2/c."]}, "run_times": {"this_property": ["r²SCAN+U single point with electric field gradients (40 atoms, 84 k-points, spin-polarised): 3.8 min on 16 vCPUs (Intel Xeon).", "r²SCAN+U single point (40 atoms, 84 k-points, spin-polarised): 3.6 min on 16 vCPUs (Intel Xeon).", "Together these used 2.0 vCPU-hours."]}}